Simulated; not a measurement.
{"formula": "TiFeCoGa", "space_group": "F-43m", "property": "Pockels effect", "method": {"name": "r²SCAN perturbation theory for χ⁽²⁾, the Raman tensors, the Born charges and the vibrations at Γ, in a clamped cell at 0 K and at low optical frequency", "program": "The DFT code, with our own scripts for combining those by Veithen, Gonze and Ghosez's formula", "known_error": "The error of these figures isn't known, since our tests against measurement counted no such run."}, "notes": ["A direction in square brackets is a lattice vector's.", "The remaining notes are on the crystal's structure and ground state.", "r²SCAN puts the magnetic metals Cr, Fe and Co too low in energy beside many of their compounds, so one that has been made can seem unstable, most of all where that element is among its competing phases.", "In an intermetallic compound, boride, carbide or silicide of a transition metal, the gap in r²SCAN can be too wide as well as too narrow."], "values": {"largest_r_pm_per_V": null, "largest_n3r_pm_per_V": null, "largest_n3r_over_the_permittivity_along_the_field_pm_per_V": null}, "structure": {"cell": {"a": 5.758}, "sites": [["Ti", "4a", 0, 0, 0], ["Fe", "4c", 0.25, 0.25, 0.25], ["Co", "4d", 0.75, 0.75, 0.75], ["Ga", "4b", 0.5, 0.5, 0.5]], "relaxed_in": "r²SCAN", "starting_structure": "a calculated one from the Materials Project"}, "ground_state": {"method": "r²SCAN", "program": "dft", "energy_above_hull_meV_per_atom": 43, "magnetic_order": "none"}, "notes_on_the_results": {"notes": ["This run failed a check, so its figures are only in these notes, as calculated, and aren't given as values. In r²SCAN the gap is only 0.09 eV, under our limit of 0.3 eV, below which a response of third order may be far off. In r²SCAN the least direct gap is only 0.09 eV, under our limit of 0.7 eV, below which a response of third order depends strongly on the gap, and may not be converged. In r²SCAN the gap is only 0.09 eV, under our limit of 0.1 eV, below which the response to a field may not be converged.", "The electrons' response keeps r²SCAN's own gap, which is about 0.1 eV on its k-mesh, though a mesh can miss the band edges. The cell is clamped, as above its acoustic resonances, so the part that a piezoelectric strain adds is left out.", "r in pm/V, with its electrons' and its ions' parts in brackets, and x, y and z along a, b and c: r₄₁ = +6.19 (+5.97, +0.22), and symmetry gives the rest.", "The largest coefficient for any polarisation of the light and direction of the field is 7.15 pm/V, for light polarised along [111] and a field along [111]. The clamped permittivity along that field is 72.6.", "Of that coefficient, taken as positive, the electrons give +6.90 pm/V and the ions +0.25. The ions' largest parts come from the vibrations at 291 cm⁻¹ (−1.43 pm/V, with its kinetic energy 52% on Ti and 47% on Fe), 278 cm⁻¹ (+1.31 pm/V, with 57% on Co, 24% on Fe and 18% on Ti) and 247 cm⁻¹ (+0.38 pm/V, with 69% on Ga and 17% on Co).", "The electrons' refractive index n at low frequency is 7.384. A field E changes the refractive index n by −n³rE/2.", "The product n³r reaches 2879 pm/V, for about the same light and field as r.", "The ratio of n³r to the clamped permittivity along the field reaches 39.7 pm/V, for about the same light and field as r."]}, "run_times": {"this_property": ["r²SCAN DFPT Raman tensors and χ⁽²⁾ with their ground state (4 atoms, 6×6×6 k-mesh, 19×19×19 k-mesh for the density and further k-points of its own for the field's response): 84 s on 16 vCPUs (AMD EPYC).", "r²SCAN DFPT Γ-point phonons, permittivity and Born charges with their ground state (4 atoms, 9×9×9 k-mesh, 31×31×31 k-mesh for the density and further k-points of its own for the field's response): 1.7 min on 4 vCPUs (Intel Xeon).", "Together these used 29 vCPU-minutes."]}}